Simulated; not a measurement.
{"formula": "InGeO3", "space_group": "P-31m", "property": "Seebeck coefficient against doping and temperature", "of": {"carriers": "electrons"}, "method": {"name": "Boltzmann equation at a constant relaxation time, on HSE06's bands with spin–orbit coupling, as our own script fitted them to its levels and r²SCAN's", "program": "The DFT code and BoltzTraP2 26.3.1", "known_error": "In our only tests with gaps over 1 eV in r²SCAN, on three oxides and TiCoSb, whose gaps reach 2.2 eV, it fell short of all 14 measured coefficients, typically by a third."}, "notes": ["BoltzTraP2 interpolated the bands from 182 k-points that symmetry leaves distinct, and misses further points near the edges by about 1 meV.", "Each mass is that of one parabolic band with as many electrons and the same conductivity or Seebeck coefficient.", "The values without an axis are for grains of all orientations side by side.", "While one sign of carrier conducts, the coefficient depends on how the relaxation time changes with energy, and not on its length. The second set of values has scattering in proportion to the density of states, which in doped crystals missed measurements by more, nearly always falling short, and sometimes had the wrong sign.", "The highest power factor is sought among the dopings of 10¹⁷ to 10²¹ per cm³ that give the coefficient the carriers' own sign, and leave the Fermi level within 0.5 eV of the gap.", "Doping only moves the Fermi level in the static crystal's bands, which is crude at 10²¹ per cm³. Phonon drag and polarons are left out, and whether the crystal can be so doped or so heated isn't calculated.", "The remaining notes are on the crystal's structure and ground state.", "The gap of an oxide of Zn, Cd, In or tetravalent Sn in r²SCAN is often half the real one."], "caution": "Some of these results are doubtful; see the notes after them.", "structure": {"cell": {"a": 5.316, "c": 5.959}, "sites": [["In", "2c", "1/3", "2/3", 0], ["Ge", "2e", 0, 0, 0.2967], ["O", "6k", 0.317, 0, 0.1973]], "relaxed_in": "r²SCAN", "starting_structure": "a calculated one from the Alexandria database"}, "values": {"net_doping_per_cm3": [1e+18, 1e+19, 1e+20, 1e+21], "seebeck_coefficient_microvolt_per_K": {"300 K": [-323, -144, -38, null], "600 K": [-413, -222, -75, null], "900 K": [-467, -273, -107, null]}, "seebeck_coefficient_with_scattering_by_density_of_states_microvolt_per_K": {"300 K": [-275, -106, -21, null], "600 K": [-364, -176, -43, null], "900 K": [-416, -223, -67, null]}, "seebeck_coefficient_by_axis_microvolt_per_K": {"a": {"300 K": [-324, -144, -39, null], "600 K": [-415, -224, -76, null], "900 K": [-469, -274, -108, null]}, "c": {"300 K": [-322, -143, -37, null], "600 K": [-412, -220, -73, null], "900 K": [-465, -270, -104, null]}}, "conductivity_over_relaxation_time_1e18_per_ohm_m_s": {"300 K": [0.11, 1.0, 9.4, null], "600 K": [0.1, 1.0, 9.2, null], "900 K": [0.098, 0.97, 9.0, null]}, "conductivity_over_relaxation_time_by_axis_1e18_per_ohm_m_s": {"a": {"300 K": [0.091, 0.9, 8.2, null], "600 K": [0.088, 0.87, 8.1, null], "900 K": [0.086, 0.85, 8.0, null]}, "c": {"300 K": [0.14, 1.3, 12, null], "600 K": [0.13, 1.3, 11, null], "900 K": [0.12, 1.2, 11, null]}}, "fermi_level_above_the_conduction_band_bottom_eV": {"300 K": [-0.03, 0.05, 0.27, null], "600 K": [-0.12, 0.02, 0.27, null], "900 K": [-0.23, -0.04, 0.25, null]}, "conductivity_mass_in_electron_masses": {"300 K": [0.27, 0.27, 0.3, null], "600 K": [0.28, 0.28, 0.31, null], "900 K": [0.29, 0.29, 0.31, null]}, "seebeck_mass_in_electron_masses": {"300 K": [0.26, 0.27, 0.27, null], "600 K": [0.27, 0.27, 0.28, null], "900 K": [0.27, 0.27, 0.28, null]}, "highest_power_factor_over_relaxation_time_1e10_W_per_m_K2_s": {"300 K": 2.2, "600 K": 5.9, "900 K": 11}, "doping_at_that_power_factor_per_cm3": {"300 K": 1e+19, "600 K": 3e+19, "900 K": 6e+19}, "seebeck_coefficient_at_that_power_factor_microvolt_per_K": {"300 K": -134, "600 K": -133, "900 K": -137}, "gap_of_these_bands_eV": 2.74}, "ground_state": {"method": "r²SCAN", "program": "dft", "energy_above_hull_meV_per_atom": 82, "magnetic_order": "none"}, "notes_on_the_results": {"notes": ["The bands are r²SCAN's, corrected by a fit to HSE06's own levels at 39 k-points. Near the edges the fit misses a point that is left out of it by about 2 meV, on average.", "The bands have a gap of 2.74 eV, against a gap of 1.92 eV in r²SCAN with spin–orbit coupling.", "Within 0.3 eV of their bottom, the conduction bands have minima at A (one valley). Valleys with a barrier of under 15 meV between them count as one.", "A null Seebeck coefficient at one doping is where the Fermi level would lie over 0.5 eV beyond the gap, which wasn't calculated."]}, "run_times": {"this_property": ["r²SCAN+SOC single point with band energies, 3 runs (10 atoms, 81 k-points): from 8 s (bands at 34 k-points) to 22 s (bands at 137 k-points) on 16 vCPUs (AMD EPYC), summing to 40 s.", "r²SCAN+SOC single point with band energies, 2 runs (10 atoms, 81 k-points): 13 s (bands at 9 k-points) and 16 s (bands at 7 k-points) on 4 vCPUs (AMD EPYC).", "Gaussian-process model of a hybrid's correction to the bands, 3 runs: 1 to 2 s each on 4 vCPUs (AMD EPYC), summing to 4 s.", "HSE06+SOC single point with band energies, 2 runs (10 atoms, 48 k-points, light settings): 75 s (bands at 12 k-points) and 2.0 min (bands at 18 k-points) on 16 vCPUs (AMD EPYC).", "BoltzTraP2, band interpolation and Boltzmann transport (10 atoms, 2 bands, 182 irreducible k-points): 4 s on 4 vCPUs (AMD EPYC).", "BoltzTraP2, band interpolation and search for valleys (10 atoms, 2 bands, 182 irreducible k-points): 3 s on 4 vCPUs (AMD EPYC).", "Together these used 66 vCPU-minutes."]}}